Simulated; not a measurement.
{"material": "amorphous Ba₂Ga₂O₅ on 4H-SiC", "family": "amorphous insulators on GaN and silicon carbide", "design": {"channel": "4H-SiC", "host": "Ba", "guest": "Ga", "share": 0.5, "nitrogen": 0}, "what": "one cell of amorphous Ba₂Ga₂O₅", "formula": "Ba24Ga24O60", "method": "Quenched from the melt with the learned potential PET-MAD, which also gave the vibrations, and relaxed with its cell in r²SCAN (our DFT code). The gap with vibrations is from one snapshot, so its difference from the gap at rest is noisy. A gap is at Γ. It passes over one filled level for every 20 anions, and up to as many empty ones that are spread over fewer than ten atoms. The optical permittivity is from r²SCAN in VASP.", "check_against_measurements": {"summary": "Barriers for holes were compared with 18 photoemission values from three groups, mostly of simple oxides on GaN. A change of insulator within one group's values was 0.63 eV off, against 1.03 eV for predicting no change, but among the metal oxides alone it was hardly better than predicting no change. Barriers for electrons failed the same check (1.6 eV off, no better than no change), and oxynitrides, the interface's own dipole and the other properties are unchecked.", "properties": {"barrier for holes": {"bar": "missed, with an error in a change of 0.63 eV, where 0.5 was allowed and predicting no change gives 1.03", "least_change_taken_as_resolved": "0.65 eV"}}, "failed": {"barrier for electrons": "an error in a change of 1.63 eV, against a bar of 0.50 and 1.60 for predicting no change"}}, "known_limit": "Against 12 measured cases on GaN and SiC, ten of this method's conduction edges were within about 0.8 eV, as often high as low. MgO's was about 3 eV too low, and that of an oxide of Al and Ti 1.5 eV too high. So a change in the barrier for electrons between insulators was no better than predicting none.", "caveats": ["By our own rule, a cell is partly crystallised if its cations' strongest Bragg peak is over half a perfect crystal's. Glassy ones have 0.15 to 0.4 of it, and some lie between.", "The hybrid's gaps of these glasses can miss those of real films by about 2 eV either way. Silica's is 9.9 eV against a measured 8.9 (Afanas'ev and Stesmans, 2000), and MgO's barriers on GaN are 2.3 eV for holes and 0.1 for electrons, against a measured 1.2 and 2.8 (Supardan and colleagues, 2019)."], "quench_ps": 13.8, "partly_crystallised": false, "density_g_cm3": 5.152, "optical_permittivity_zz": 3.31, "gap_ev": {"r2scan": 3.149, "hse06": 4.169, "dielectric_dependent_pbe0": 5.381, "dielectric_dependent_pbe0_with_vibrations": 5.301}, "cations": {"Ba": {"anions_around": 6.0, "median_bond_angstrom": 2.717}, "Ga": {"anions_around": 4.0, "median_bond_angstrom": 1.852}}, "largest_force_left_ev_angstrom": 0.041, "structure_from_learned_potential": {"lattice_angstrom": [[12.462, 0.0, 0.0], [0.0, 12.462, 0.0], [0.0, 0.0, 12.462]], "sites_fractional": [["Ba", 0.529, 0.9911, 0.8846], ["O", 0.7793, 0.7769, 0.7023], ["O", 0.3875, 0.5971, 0.7268], ["Ba", 0.8762, 0.3704, 0.8828], ["Ga", 0.0046, 0.188, 0.1116], ["O", 0.4215, 0.4234, 0.4125], ["O", 0.1135, 0.5208, 0.4492], ["Ga", 0.8212, 0.1198, 0.2799], ["O", 0.2713, 0.3954, 0.7846], ["O", 0.3556, 0.8574, 0.5813], ["O", 0.9519, 0.0561, 0.0635], ["O", 0.9152, 0.8962, 0.9068], ["O", 0.6669, 0.4342, 0.3921], ["O", 0.0126, 0.1783, 0.5542], ["Ga", 0.9873, 0.5927, 0.4559], ["Ba", 0.0063, 0.9011, 0.3717], ["Ga", 0.5497, 0.396, 0.4778], ["O", 0.7188, 0.6638, 0.497], ["Ba", 0.5264, 0.3672, 0.7743], ["Ba", 0.6127, 0.0528, 0.4122], ["O", 0.9292, 0.2165, 0.2359], ["Ba", 0.3681, 0.2106, 0.5111], ["Ba", 0.757, 0.3621, 0.2148], ["Ga", 0.2647, 0.5473, 0.7907], ["Ga", 0.2966, 0.0444, 0.3056], ["Ga", 0.2491, 0.2778, 0.2259], ["O", 0.8383, 0.1303, 0.8749], ["Ga", 0.1133, 0.0996, 0.6192], ["O", 0.5615, 0.8136, 0.772], ["O", 0.9453, 0.6035, 0.5981], ["O", 0.6311, 0.8371, 0.2126], ["O", 0.4112, 0.9909, 0.3878], ["Ba", 0.0184, 0.793, 0.7232], ["Ba", 0.0316, 0.8555, 0.072], ["O", 0.6186, 0.6481, 0.0535], ["Ga", 0.1671, 0.3333, 0.6979], ["O", 0.1812, 0.1859, 0.7407], ["O", 0.6678, 0.8861, 0.5505], ["O", 0.1497, 0.6001, 0.7145], ["Ga", 0.663, 0.5053, 0.0128], ["Ba", 0.0696, 0.3212, 0.4116], ["O", 0.7148, 0.9704, 0.0286], ["Ba", 0.5324, 0.2018, 0.0893], ["Ba", 0.4228, 0.8379, 0.186], ["Ga", 0.7088, 0.162, 0.8075], ["Ga", 0.6683, 0.8821, 0.7012], ["O", 0.5913, 0.403, 0.0921], ["Ba", 0.1985, 0.6237, 0.2899], ["O", 0.3559, 0.0489, 0.1671], ["O", 0.0138, 0.2817, 0.0001], ["Ga", 0.7444, 0.5605, 0.3952], ["Ba", 0.9316, 0.5825, 0.1837], ["Ba", 0.448, 0.4863, 0.2139], ["O", 0.1605, 0.1812, 0.1338], ["Ba", 0.7472, 0.5591, 0.6835], ["O", 0.2334, 0.0456, 0.5567], ["O", 0.8811, 0.4976, 0.3961], ["O", 0.0038, 0.6999, 0.3528], ["O", 0.9096, 0.8554, 0.5328], ["O", 0.6877, 0.0225, 0.7446], ["O", 0.9175, 0.5789, 0.8161], ["O", 0.6884, 0.1639, 0.2287], ["O", 0.2663, 0.9711, 0.7965], ["O", 0.2529, 0.1814, 0.3393], ["O", 0.2173, 0.3345, 0.5624], ["O", 0.1798, 0.7717, 0.9273], ["O", 0.4064, 0.0953, 0.7058], ["O", 0.64, 0.5175, 0.8665], ["O", 0.0336, 0.3886, 0.7297], ["Ga", 0.8411, 0.0132, 0.9661], ["Ga", 0.7842, 0.787, 0.5467], ["O", 0.3351, 0.6637, 0.1229], ["Ga", 0.3219, 0.9771, 0.653], ["Ga", 0.7516, 0.9078, 0.1578], ["Ga", 0.3301, 0.8677, 0.4335], ["O", 0.2205, 0.9169, 0.3341], ["O", 0.3223, 0.1618, 0.9454], ["Ga", 0.0165, 0.5362, 0.7138], ["Ga", 0.2599, 0.0926, 0.0653], ["O", 0.3652, 0.3079, 0.1431], ["O", 0.5756, 0.2488, 0.4975], ["O", 0.5763, 0.4706, 0.6031], ["O", 0.3658, 0.7312, 0.3938], ["O", 0.7398, 0.279, 0.7243], ["O", 0.8079, 0.1286, 0.4277], ["O", 0.2714, 0.5566, 0.9375], ["Ba", 0.2902, 0.5232, 0.5402], ["Ba", 0.5012, 0.7076, 0.5821], ["O", 0.399, 0.8643, 0.9766], ["O", 0.0991, 0.655, 0.1063], ["Ga", 0.2664, 0.8887, 0.9242], ["O", 0.8065, 0.4898, 0.0447], ["Ba", 0.2087, 0.3656, 0.9959], ["O", 0.8387, 0.9727, 0.2553], ["Ba", 0.4667, 0.6745, 0.9052], ["Ba", 0.7927, 0.7189, 0.9129], ["Ga", 0.6882, 0.7064, 0.1694], ["Ba", 0.8611, 0.0447, 0.6126], ["O", 0.1838, 0.9823, 0.0074], ["O", 0.0429, 0.9933, 0.6935], ["O", 0.1778, 0.4035, 0.2391], ["O", 0.5916, 0.1922, 0.8896], ["Ba", 0.0474, 0.0905, 0.8727], ["Ga", 0.3016, 0.1236, 0.8063], ["O", 0.8201, 0.7716, 0.1223], ["Ga", 0.2216, 0.664, 0.0261], ["Ba", 0.7796, 0.303, 0.5278], ["O", 0.7212, 0.5959, 0.2552]]}, "structure_after_r2scan": {"lattice_angstrom": [[12.452, 0.208, -0.16], [0.208, 12.095, 0.079], [-0.16, 0.079, 12.695]], "sites_fractional": [["Ba", 0.5279, 0.9964, 0.8799], ["O", 0.775, 0.7721, 0.7048], ["O", 0.3901, 0.5951, 0.7332], ["Ba", 0.8718, 0.3748, 0.8855], ["Ga", 0.0042, 0.1939, 0.1126], ["O", 0.4193, 0.4191, 0.4051], ["O", 0.1232, 0.5233, 0.4545], ["Ga", 0.8287, 0.114, 0.2742], ["O", 0.2795, 0.3936, 0.7853], ["O", 0.3477, 0.8519, 0.5794], ["O", 0.9474, 0.066, 0.0585], ["O", 0.9129, 0.9006, 0.9087], ["O", 0.6689, 0.4355, 0.3951], ["O", 0.9996, 0.193, 0.5618], ["Ga", 0.9904, 0.5894, 0.4594], ["Ba", 0.0053, 0.9013, 0.3834], ["Ga", 0.5499, 0.3938, 0.473], ["O", 0.7237, 0.6584, 0.4996], ["Ba", 0.5138, 0.3831, 0.771], ["Ba", 0.6173, 0.0465, 0.3987], ["O", 0.9313, 0.2186, 0.236], ["Ba", 0.3745, 0.1994, 0.5106], ["Ba", 0.7528, 0.3624, 0.2161], ["Ga", 0.2671, 0.5503, 0.794], ["Ga", 0.295, 0.0444, 0.3034], ["Ga", 0.2434, 0.2832, 0.2222], ["O", 0.8309, 0.1421, 0.8735], ["Ga", 0.1037, 0.107, 0.6243], ["O", 0.5577, 0.8197, 0.768], ["O", 0.9435, 0.5955, 0.5971], ["O", 0.6405, 0.8419, 0.2131], ["O", 0.4098, 0.9907, 0.3917], ["Ba", 0.0202, 0.7954, 0.7386], ["Ba", 0.026, 0.8592, 0.0808], ["O", 0.6141, 0.6517, 0.0602], ["Ga", 0.1728, 0.3347, 0.7001], ["O", 0.1756, 0.1853, 0.7458], ["O", 0.6692, 0.8866, 0.5504], ["O", 0.1482, 0.6037, 0.7192], ["Ga", 0.6609, 0.5081, 0.0131], ["Ba", 0.0784, 0.321, 0.4146], ["O", 0.7117, 0.9791, 0.0257], ["Ba", 0.533, 0.2015, 0.0798], ["Ba", 0.4307, 0.8326, 0.1848], ["Ga", 0.7033, 0.1738, 0.7977], ["Ga", 0.664, 0.8851, 0.6982], ["O", 0.5895, 0.4031, 0.0878], ["Ba", 0.2004, 0.6284, 0.2943], ["O", 0.356, 0.044, 0.17], ["O", 0.0116, 0.2933, 0.0048], ["Ga", 0.7528, 0.5587, 0.3962], ["Ba", 0.9477, 0.5597, 0.1852], ["Ba", 0.4456, 0.4858, 0.2115], ["O", 0.1604, 0.1814, 0.1329], ["Ba", 0.7479, 0.5423, 0.6819], ["O", 0.2211, 0.0479, 0.5606], ["O", 0.8887, 0.4859, 0.4026], ["O", 0.0005, 0.6962, 0.3533], ["O", 0.9126, 0.8486, 0.5426], ["O", 0.6859, 0.0281, 0.7416], ["O", 0.9179, 0.5808, 0.8148], ["O", 0.6922, 0.1579, 0.2234], ["O", 0.2585, 0.9642, 0.7964], ["O", 0.2531, 0.1863, 0.3375], ["O", 0.2245, 0.3294, 0.569], ["O", 0.1777, 0.77, 0.9281], ["O", 0.3989, 0.0873, 0.7085], ["O", 0.6424, 0.5258, 0.8683], ["O", 0.0403, 0.3869, 0.7404], ["Ga", 0.836, 0.0214, 0.9638], ["Ga", 0.7883, 0.7805, 0.5546], ["O", 0.3321, 0.6629, 0.1281], ["Ga", 0.3109, 0.9708, 0.6552], ["Ga", 0.756, 0.9104, 0.1513], ["Ga", 0.3307, 0.8653, 0.4331], ["O", 0.2187, 0.9161, 0.334], ["O", 0.3229, 0.1554, 0.9454], ["Ga", 0.0172, 0.5362, 0.7165], ["Ga", 0.2612, 0.0905, 0.0656], ["O", 0.3582, 0.3089, 0.14], ["O", 0.5817, 0.2422, 0.489], ["O", 0.5566, 0.4781, 0.5943], ["O", 0.3725, 0.7256, 0.3956], ["O", 0.7368, 0.2933, 0.7153], ["O", 0.8172, 0.1108, 0.4191], ["O", 0.2784, 0.5556, 0.9391], ["Ba", 0.3017, 0.5208, 0.5447], ["Ba", 0.507, 0.7049, 0.5801], ["O", 0.3992, 0.8706, 0.9791], ["O", 0.0993, 0.6526, 0.1055], ["Ga", 0.2631, 0.888, 0.9274], ["O", 0.805, 0.4909, 0.0476], ["Ba", 0.2065, 0.3639, 0.9874], ["O", 0.8564, 0.9663, 0.2413], ["Ba", 0.4685, 0.6813, 0.9025], ["Ba", 0.7919, 0.7179, 0.9118], ["Ga", 0.698, 0.7053, 0.1682], ["Ba", 0.855, 0.04, 0.6135], ["O", 0.1798, 0.9837, 0.0079], ["O", 0.036, 0.999, 0.6975], ["O", 0.1637, 0.4098, 0.2353], ["O", 0.5873, 0.2034, 0.8794], ["Ba", 0.0415, 0.0969, 0.8744], ["Ga", 0.2974, 0.118, 0.8082], ["O", 0.8227, 0.7694, 0.1144], ["Ga", 0.2211, 0.6607, 0.0284], ["Ba", 0.7924, 0.2948, 0.5189], ["O", 0.7376, 0.5943, 0.2569]]}, "run_times": ["r²SCAN and HSE06 on the channel's crystal in our DFT code (8 atoms): 8 s on 16 vCPUs (Intel Xeon).", "melt, quench and vibrations of the glass with PET-MAD, 6 runs (108 atoms): 1,733 to 1,853 s each on 4 vCPUs (AMD EPYC).", "r²SCAN relaxation of the glass in our DFT code, 6 runs (108 atoms): 305 to 753 s each on 16 vCPUs (AMD EPYC, Intel Xeon).", "levels of the glass in our DFT code, once with HSE06 and twice with dielectric-dependent PBE0, 6 runs (108 atoms): 420 to 962 s each on 16 vCPUs (AMD EPYC, Intel Xeon).", "melt and quench of the insulator on the channel with PET-MAD, 10 runs (279 atoms): 776 to 3,261 s each on 16 vCPUs (AMD EPYC, Intel Xeon).", "r²SCAN relaxation of the stack in our DFT code, 10 runs (375 atoms): 189 to 953 s each on 16 vCPUs (AMD EPYC, Intel Xeon)."]}